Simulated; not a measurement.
{"film": "amorphous Ga–Zn oxide (Ga:Zn = 1:1)", "defect": "one added H", "method": "Plane-wave PAW DFT in VASP 6.6.1, with the potentials In_d, Ga_d_GW, Zn, O and H, at 450 eV, in a periodic amorphous cell of about 72 metal atoms, made self-consistent at the one k-point (¼, ¼, ¼). Each run begins with a rough one in PBEsol, which in a charged cell gives a BRMIX warning, as it starts from neutral atoms. Every run is a single point at a structure that r²SCAN relaxed in our DFT code, in a cell that a learned potential had quenched. A defect's structure is a minimum from a search about one site. It needn't be the lowest there, nor its charge the stable one. The cell has one defect for about 100 O, and a uniform background cancels any charge. Its O are matched to the perfect film's by the least movement, which also names any vacant site, and a distance from the defect is from the nearest of that site and its H. r²SCAN and LAK are meta-GGAs, and HSE06 is a screened hybrid. A shift is a core electron's binding energy, as XPS sees it, less its element's mean in the perfect cell. An initial-state shift has no hole, and is that of the depth of r²SCAN's 1s level, for the metals too. A shift with the hole comes from the cost in total energy of taking an electron from one atom's O 1s, In 3d, Ga 2p or Zn 2p shell and out of the cell, while the valence electrons relax, without spin, and the atoms and the other core electrons are held. That cost less the 1s level's depth is set against its mean over eight O, or two atoms of that metal, drawn at random from the perfect cell, and the difference is added to the initial-state shift. A defect's cell is aligned with the perfect one on the levels of the half of the atoms that lie furthest from the defect. The atoms described are any hydroxyl's O, the nearest metal to any H on metal and, where electrons are trapped, the nearby metal or pair of metals whose spheres gain most s electrons in r²SCAN. Beside an H, those must also match the metals that hold the electrons in our DFT code. If that leaves no O or no metal, the most changed one is added, which is that within 4 Å whose 1s level the defect moves most, up or down. In, Ga and Zn count as bonded to O within 2.65, 2.35 and 2.5 Å, and to H within 2.45, 2.2 and 2.25, and H to O within 1.3.", "film's_making": "The film is modelled by 8 cubic, periodic and stoichiometric cells of 162 atoms, with no surface and no hydrogen of their own. A learned potential cooled each from a melt, at 10 K/ps from 1,900 to 700 K, at no pressure. r²SCAN relaxed the cells to zero pressure, though a cube keeps a shear stress of about 1 GPa, and aged them: it put a vacancy (neutral, and +2) or a proton at each O, or a hydride beside each metal atom, relaxed, undid that and relaxed again, and kept any form that was over 0.04 eV lower with no O–O or metal–metal bond. A wider search can still find lower ones. A sputtered or ALD film isn't made so, and its structure may differ.", "known_errors": "An initial-state shift can have the wrong sign beside a defect: in our first 450 or so defects, r²SCAN's hole added 0.4 to 1.0 eV at a hydroxyl, and took 0.3 to 1.0 eV from a metal with trapped electrons, 0.2 ± 0.1 from a hydride's metal and 0.1 ± 0.2 from an O beside a vacancy. Beside a charged defect that was alone, with no free carriers, the shifts would be roughly 0.2 eV higher for each positive charge and lower for each negative one, which can be 100% of them, and that isn't added. The few drawn atoms leave the zero of the shifts with a hole unsure by about 0.04 eV, or 8% of a shift of 0.5 eV. In five defects' cells, a cutoff of 600 eV or four k-points moved r²SCAN's shifts by at most 0.01 eV, or 2% of their mean size. Between gases, such shifts were within about 5% of those of PySCF with all electrons, though each metal had only two or three gases. No larger cell was tried, and no second code has repeated a film.", "lab_check": "Against hydroxyls' measured O 1s shifts in eight crystalline hydroxides and oxyhydroxides, r²SCAN's were 14% (0.16 eV) off on average, mostly too small, which passes our bar of 25%. LAK's and HSE06's were 12% off. In amorphous InGaZnO₄, ZnGa₂O₄ and ZnAl₂O₄, seven separations of O 1s from a metal's line, less the same in that metal's own oxide, were 92% (0.23 eV) off in r²SCAN, which misses that bar, though the sources themselves scatter by 0.1 to 0.3 eV. The shifts of metal–metal bonds in GaSe and InSe had the right sign and were 33% too small, but are too few for a test. No shift at a vacancy or a hydride was checked.", "series": "XPS shifts: added H atoms in amorphous Ga–Zn oxide (Ga:Zn = 1:1)", "cell": {"name": "cell 3, site 80", "atoms_with_no_defect": "Ga36 Zn36 O90", "side_Å": 12.71, "film's_density_g/cm³": 5.17}, "charge": "−1", "hydrogen_is": "a hydroxyl", "atoms_within_4_Å_of_the_defect_or_described_below,_by_their_numbers_in_this_cell,_xyz_in_Å": "H 162: 0.00 0.00 0.00; O 112: 0.65 0.64 0.31; O 127: 1.32 -1.90 0.24; O 84: -1.72 0.80 -1.39; Ga 33: 0.07 2.42 0.21; Ga 31: 0.22 -2.29 -1.15; O 126: -1.51 -2.16 -0.30; Zn 52: 0.84 0.73 2.41; O 115: 0.20 -1.11 -2.52; Ga 8: -2.60 -0.68 -0.65; Ga 27: 2.75 -0.61 -0.21; O 80: -3.05 -0.05 1.00; Ga 2: -0.98 0.47 -3.04; O 103: -0.89 0.43 3.13; O 124: 0.68 2.67 1.93; Ga 24: -2.29 -0.63 2.60; O 101: -1.59 3.14 0.39; O 153: 1.07 3.17 -1.19; O 86: 2.93 -1.38 -1.91; Zn 55: -2.75 2.49 -0.97; Zn 69: 2.12 -0.27 -3.20; O 99: 0.62 1.26 -3.63; O 94: 2.71 0.48 2.78; Ga 7: 4.32 1.38 -0.09", "about_this_form": ["Its H is bonded as at charge +1, and metals nearby trap the two further electrons. Except in Ga-rich films with no In, such forms nearly always lie over their site's form at +1 in HSE06, even with the Fermi level at the conduction edge."], "atoms": [{"line": "O 1s of atom 112", "is": "a hydroxyl's O", "neighbours_(and_how_many_O_each_metal_has)": "Ga at 1.87 Å (4 O), Zn at 2.10 Å (4 O); H at 0.961 Å", "from_the_defect_Å": 0.96, "in_the_perfect_film": "Ga at 1.86 Å (4 O), Ga at 1.90 Å (5 O), Zn at 2.01 Å (4 O)", "moved_from_there_Å": 0.27, "initial-state_shift_in_r²SCAN_eV": 0.89, "of_which_the_change_from_the_perfect_film_eV": 1.35, "shift_with_the_hole_eV": {"r²SCAN": 1.4, "LAK": 1.52, "HSE06": 1.43}}, {"line": "Ga 2p of atom 7", "is": "a metal with a share of the trapped electrons", "neighbours": "O at 1.87, 1.89 and 2.07 Å; nearest metal Ga at 2.54 Å", "from_the_defect_Å": 4.54, "in_the_perfect_film": "O at 1.84, 1.85, 1.85 and 1.92 Å; nearest metal Ga at 3.05 Å", "moved_from_there_Å": 0.32, "s_electrons_gained_in_r²SCAN": 0.12, "initial-state_shift_in_r²SCAN_eV": 0.07, "of_which_the_change_from_the_perfect_film_eV": -0.27, "shift_with_the_hole_eV": {"r²SCAN": -0.3, "LAK": -0.31, "HSE06": -0.32}}, {"line": "Ga 2p of atom 27", "is": "a metal with a share of the trapped electrons", "neighbours": "O at 1.87, 1.88 and 1.98 Å; nearest metal Ga at 2.54 Å", "from_the_defect_Å": 2.83, "in_the_perfect_film": "O at 1.88, 1.89, 1.90, 1.97 and 2.18 Å; nearest metal Zn at 2.84 Å", "moved_from_there_Å": 0.8, "s_electrons_gained_in_r²SCAN": 0.1, "initial-state_shift_in_r²SCAN_eV": -0.16, "of_which_the_change_from_the_perfect_film_eV": -0.32, "shift_with_the_hole_eV": {"r²SCAN": -0.56, "LAK": -0.58, "HSE06": -0.61}}], "other_atoms_within_4_Å": {"columns": "the atom (and its neighbours), its distance from the defect in Å, its initial-state shift in r²SCAN, and the change in that from the perfect film, in eV", "rows": ["O 127 (Ga2Zn) 2.33 -0.46 -0.10", "O 84 (Ga2Zn) 2.35 0.39 -0.13", "Ga 33 (4 O) 2.43 0.14 0.22", "Ga 31 (4 O) 2.57 -0.22 0.08", "O 126 (Ga3) 2.65 0.55 -0.07", "Zn 52 (4 O) 2.65 0.19 0.08", "O 115 (Ga2Zn2, was GaZn2) 2.76 -0.32 0.09", "Ga 8 (4 O) 2.77 0.08 0.01", "O 80 (Ga2Zn) 3.21 0.03 0.01", "Ga 2 (5 O, was 4 O) 3.22 0.14 -0.10", "O 103 (GaZn2) 3.29 -0.04 0.04", "O 124 (Ga2Zn) 3.36 -0.62 0.22", "Ga 24 (4 O) 3.52 -0.12 0.04", "O 101 (GaZn2) 3.54 -0.08 0.31", "O 153 (Ga2Zn) 3.55 0.56 0.18", "O 86 (GaZn2, was Ga2Zn) 3.76 -0.73 -0.79", "Zn 55 (4 O) 3.83 0.02 -0.02", "Zn 69 (5 O, was 4 O) 3.85 -0.35 -0.46", "O 99 (Ga2Zn2) 3.89 0.37 -0.15", "O 94 (Ga2Zn, was Ga3Zn) 3.91 0.18 -0.88"]}, "initial-state_shifts_in_r²SCAN_of_the_cell's_89_O_other_than_a_hydroxyl's": {"mean_change_from_the_perfect_film_of_the_12_within_4_Å_eV": -0.11, "greatest_eV": {"here": 0.87, "at_the_same_sites_in_the_perfect_film": 1.06}, "number_over_+0.8_eV": {"here": 1, "at_the_same_sites_in_the_perfect_film": 5}}, "rough_addition_to_the_shifts_beside_the_defect_if_it_were_alone,_with_no_background_or_free_carriers,_as_a_point_charge_in_the_film's_calculated_static_permittivity_eV": -0.25, "mean_seconds_for_one_hole_on_16_vCPUs,_with_the_last_two_starting_from_r²SCAN's_orbitals": {"the start in PBEsol": 215, "r²SCAN": 368, "LAK": 323, "HSE06": 2502}, "run_times": ["r²SCAN ground state, with core levels and field gradients, in VASP, 2 runs (162 to 163 atoms): 385 to 403 s each on 16 vCPUs (AMD EPYC, Intel Xeon).", "single points with a core hole in r²SCAN, then LAK, then HSE06, in VASP, 3 runs (163 atoms): 2,587 to 3,910 s each on 16 vCPUs (Intel Xeon).", "LAK ground state, with core levels and field gradients, in VASP (163 atoms): 608 s on 16 vCPUs (AMD EPYC).", "HSE06 ground state, with core levels and field gradients, in VASP (163 atoms): 3,288 s on 16 vCPUs (AMD EPYC)."]}